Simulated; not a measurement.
{"formula": "CaUSi2O7", "space_group": "C2", "property": "effective masses", "method": {"name": "r²SCAN+U without spin–orbit coupling or phonons, as the bare bands' conductivity masses, averaged over each edge's carriers at 300 K", "program": "The DFT code and BoltzTraP2 26.3.1"}, "notes": ["A carrier's mass is the harmonic mean over directions.", "The distance to the next band is the least at one k-point, among the states within 0.1 eV of the edge.", "A density-of-states mass is that of one band with both spins which would hold as many carriers.", "The moments are held in their order, which a real crystal may have lost at 300 K. Another order, even of nearly the same energy, can halve or double a heavy mass.", "Values are capped at 50 mₑ. A heavier mass is only rough, and the interpolation's noise can make it far too light.", "These masses can depend strongly on the U, and with the same U two codes differed by a quarter in one of our tests. Real carriers in such a crystal may hop as small polarons, which are left out.", "In reality an actinide's 5f bands are much changed by spin–orbit coupling and by correlation, which are left out, so the figures for any edge that is made of them are only a rough guide.", "Coordinates of k are in the reciprocal axes of the conventional cell.", "The remaining notes are on the crystal's structure and ground state.", "The ground state's moments on uranium are the spins alone, without the orbital moments that spin–orbit coupling brings. The real moments on uranium, and their order, may be quite different, or they may vanish.", "In our tests on UO₂, CeO₂ and CeF₃, the gap in r²SCAN+U was about 1 to 3 eV too narrow (against the measured gaps in Chen and Kaltsoyannis, J. Phys. Chem. C 126, 11426, 2022; Lukens et al., Chemical Science, 2023; and Itoh et al., Journal of Luminescence, 2009).", "With spin–orbit coupling a gap in r²SCAN+U is usually too narrow, so it needn't be nearer the real one than the gap without.", "r²SCAN+U can choose the wrong magnetic order, or give one to a crystal that really has none."], "caution": "Some of these results are doubtful; see the notes after them.", "structure": {"cell": {"a": 7.025, "b": 9.101, "c": 4.751, "beta": 101.86}, "sites": [["Ca", "2a", 0, 0, 0], ["U", "2a", 0, 0.6111, 0], ["Si", "4c", 0.2131, 0.2997, 0.4144], ["O", "2b", 0, 0.2882, 0.5], ["O", "4c", 0.1269, 0.7998, 0.2848], ["O", "4c", 0.222, 0.4503, 0.2304], ["O", "4c", 0.2426, 0.1567, 0.2223]], "relaxed_in": "r²SCAN+U (U = 1 eV on uranium)", "starting_structure": "a calculated one from the Alexandria database"}, "values": {"electron_mass_mₑ": 8.8, "electron_masses_by_direction_mₑ": {"along b": 6.1, "at 24° from the normal to the ab plane": 6.8, "at 7° from [10−1]": 31}, "electron_density_of_states_mass_mₑ": 7.7, "effective_density_of_conduction_states_at_300_K_per_cm3": 5.4e+20, "conduction_bottom_at": "zone-boundary point k = (0.5, 0.5, 0)", "distance_to_the_next_conduction_band_of_its_spin_eV": 0.04, "distance_to_the_conduction_bottom_of_the_other_spin_eV": 0.72, "hole_mass_mₑ": 45, "hole_masses_by_direction_mₑ": {"at 4° from c": 22, "along b": "over 50", "at 4° from the normal to the bc plane": "over 50"}, "hole_density_of_states_mass_mₑ": 15, "effective_density_of_valence_states_at_300_K_per_cm3": 1.5e+21, "valence_top_at": "zone-boundary point k = (0, 1, 0.5)", "distance_to_the_next_valence_band_of_its_spin_eV": 0.0, "distance_to_the_valence_top_of_the_other_spin_eV": 2.22}, "ground_state": {"method": "r²SCAN+U", "program": "dft", "energy_above_hull_meV_per_atom": 27, "magnetic_order": "ferromagnetic", "kind_of_order_is_decided_in_this_method": false}, "notes_on_the_results": {"notes": ["Holes, whose edge lies at the zone-boundary point k = (0, 1, 0.5): 21.9 mₑ at 4° from c, 77 along b and 120 at 4° from the normal to the bc plane, with a harmonic mean of 44.9. Their density-of-states mass, that of one band with both spins which would hold as many carriers as all their valleys do, is 15.0 mₑ. At the edge's own wavevector, the next band of its spin lies 0.11 eV lower. Among the states within 0.1 eV of the edge, that vertical distance falls to zero. The other spin's edge lies about 2.22 eV lower.", "HSE06 puts the conduction bottom at Γ, so the electrons' masses may differ from these.", "The gap of these bands, 2.03 eV, is well under HSE06's, 3.40, so their edges may be other states than the real ones, or have other shapes.", "The remaining notes are on the crystal's structure and ground state.", "The magnetic order is undecided, since the lowest states are too close to rank with confidence.", "The gap depends on the order: in r²SCAN+U and on the same k-points, another state, with opposed spins and no net moment, has a gap that is 0.12 eV wider."], "on_the_method": {"known_error": "We have no test on magnets or on bands as narrow as its electrons' and holes', whose masses depend strongly on the functional and the U, and whose real carriers often hop as small polarons."}}, "run_times": {"this_property": ["r²SCAN+U single point with band energies, 4 runs (11 atoms, 288 k-points, spin-polarised): from 48 s (bands at 116 k-points) to 91 s (bands at 320 k-points) on 16 vCPUs (Intel Xeon), summing to 4.5 min.", "BoltzTraP2, band interpolation and Boltzmann transport (11 atoms, 5 bands, 368 irreducible k-points): 6 s on 4 vCPUs (AMD EPYC).", "Together these used 72 vCPU-minutes."]}}